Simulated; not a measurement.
{"fragment": "Co(CH3N(CH2)CH2CH2N(CH3)CH3)Cl2", "formula": "CoC6H15N2Cl2", "face": "CoSi(100)", "about": "Part of a network of reactions for the thermal atomic layer deposition of CoSi on itself. The slab was cut from the crystal at rev-vdW-DF2's lattice (a = 4.419 Å), and is 7.5 Å thick, with its lowest 50% of atoms held and Co and Si outermost. In rev-vdW-DF2 it had the lowest surface energy, by only 1 to 3%, of 29 endings of 6 low-index faces that aren't polar, each in its smallest cell, at chemical potentials midway between those of the film's equilibria with its two neighbouring solids. In rev-vdW-DF2's tests of this slab with Cl, CO and an adatom, a finer k-mesh than the energies' moved an energy of adsorption by up to 0.008 eV (0.5%), a wider cell (where the site was the same) by 0.005 eV (0.3%), and more held layers by 0.01 eV (0.7%), where the percentages are of those energies' mean size. The clean slab has no moment in rev-vdW-DF2, but r²SCAN+rVV10 has a magnetic state that is 20 meV an atom lower, which isn't used.", "method": "Plane-wave PAW DFT. rev-vdW-DF2 made the structures and vibrations, from starts that learned potentials proposed, and r²SCAN+rVV10, optB88-vdW and RPBE are single points on those structures. optB88-vdW is close kin to rev-vdW-DF2, so their agreement shows little, and RPBE has no dispersion, so it binds large fragments too weakly. A star marks what is adsorbed. Each fragment is alone in its cell on a clean face, where a film that grows is crowded and rough. Energies are electronic, with no zero-point energy unless they say so. The slab is Co64Si64, with its lowest 64 atoms held, in a cell of 1.56 nm² by 25 Å, with a dipole correction. Its k-mesh is 2×2 shifted for structures and 2×2 shifted for energies, which are extrapolated from a Gaussian smearing of 0.2 eV. Each energy had a search for lower electronic states. rev-vdW-DF2's also tested for a magnet, and the other methods have spin only where it found one. Free molecules and solids were relaxed in rev-vdW-DF2 too, in cells and meshes of their own, and each method has one cutoff for them and the slab. Atoms count as bonded within 1.22 times the sum of their covalent radii plus 0.1 Å, and hollows of different stacking aren't told apart. Wavenumbers are with the slab held still, so by the reduced mass the stretch of a bond to one of its atoms is too low, by up to about half where that atom is much the lighter.", "search": "The learned potential PET-MAD relaxed 112 starts, which were made by docking it at random sites. It then tried 96 changes to the lowest. Another learned potential relaxed 144 more starts. DFT relaxed 3 of the proposed structures. Its state came from none of those searches' starts, but from a second search or a saddle's descent.", "known_errors": ["Against 9 binding energies of H, O and small molecules on Ru, Rh and Ir, derived from measurements, the mean absolute error was 0.33 eV (29% of the mean size) in rev-vdW-DF2, 0.49 (43%) in r²SCAN+rVV10, 0.33 (29%) in optB88-vdW and 0.29 (25%) in RPBE. In rev-vdW-DF2, all of them were too strong. RPBE's error is mostly that of NH₃ and two alkanes, which it binds too weakly or not at all. In rev-vdW-DF2, 7 differences between them of over 0.2 eV (0.61 on average) were 25% off, and 100% had the right sign. So rev-vdW-DF2 missed our pass mark (0.2 eV and 25%, with differences under 50% off and 85% right in sign). Trends between faces are barely tested. No measured case had a halogen, a precursor or a large ligand, or was on Mo or a compound.", "In all 26 whole reactions that were checked against tabulated enthalpies (of metal halides, carbonyls and RuO₄), all four methods put the way from the gaseous precursor to the film too far uphill, by a mean 1.6 to 1.9 eV a molecule (47% to 57% of the mean size). Their spread doesn't show this error, and how it's shared among the steps is unknown.", "A random 75 early fragments were searched again, about three times as hard and from another seed. In rev-vdW-DF2 that found a state over 0.1 eV lower (3% of a mean formation energy) in 6 of them, by at most 0.8 eV. The larger ones among them had had about 50 to 65 starts on PET-MAD, where later ones have 112."], "first_starts_that_became_something_else_on_PET-MAD": {"Co(CH3N(CH2)CH2CH2N(CH3)CH3)Cl* + Cl*": 8, "Co(CH3N(CH2)CH2CH2N(CH3)CH3)* + 2 Cl*": 2, "Co(CH3N(CH2Cl)CH2CH2N(CH3)CH3)Cl*": 1}, "formation_energy_eV": {"reaction": "Co(solid) + 6 CH4(g) + 2 NH3(g) + 2 HCl(g) → Co(CH3N(CH2)CH2CH2N(CH3)CH3)Cl2* + 8.5 H2(g)", "rev-vdW-DF2": 2.09, "r²SCAN+rVV10": 2.53, "optB88-vdW": 1.89, "RPBE": 6.37, "range": "4.48 eV, 139% of their mean size (0.64 eV without RPBE)", "signs": "agree"}, "in_rev-vdW-DF2": {"bonded": "Co to 3 Co and 2 Si; C to 1 Si; N to 1 Co; Cl to 1 Co (×2)", "bonds_to_the_slab_Å": {"Co1–Si(s)": [2.2, 2.26], "Co1–Co(s)": [2.6, 2.65, 2.75], "C2–Si(s)": [1.99], "N16–Co(s)": [2.19], "Cl25–Co(s)": [2.26], "Cl26–Co(s)": [2.23]}, "own_bonds_Å": {"C2–H3": 1.15, "Co1–N5": 2.3, "C2–N5": 1.51, "N5–C6": 1.49, "N5–C10": 1.49, "C10–C13": 1.52, "C13–N16": 1.5, "N16–C17": 1.49, "N16–C21": 1.48, "Co1–Cl25": 2.3, "Co1–Cl26": 2.42}, "bader_charge_e": -1.34, "bader_charges_e": {"Co1": 0.18, "C2": -0.35, "N5": -0.88, "C6": 0.29, "C10": 0.28, "C13": 0.27, "N16": -0.91, "C17": 0.28, "C21": 0.29, "Cl25": -0.53, "Cl26": -0.54}, "work_function_eV": {"clean": 4.79, "with_it": 4.1}, "d_band_centre_of_the_bonded_atoms_when_clean_eV": -1.12, "largest_move_of_a_slab_atom_Å": 0.21, "poses_and_their_eV_above_it_on_the_structures_mesh": [["Co to 3 Co and 2 Si; C to 1 Si; N to 1 Co; Cl to 1 Co (×2)", 0.0], ["Co to 1 Co and 2 Si; C to 1 Co; N to 1 Co; Cl to 1 Co (×2)", 0.32], ["Co to 2 Co and 1 Si; C to 1 Co; N to 1 Co; Cl to 1 Co (×2)", 0.6]], "structure_Å": "Co1 0.00 0.00 1.21; C2 -3.11 -0.29 1.88; H3 -3.94 0.50 1.79; H4 -3.56 -0.98 2.61; N5 -1.89 0.39 2.46; C6 -1.66 -0.13 3.84; H7 -2.49 0.18 4.50; H8 -1.59 -1.22 3.82; H9 -0.72 0.27 4.23; C10 -2.16 1.85 2.59; H11 -2.52 2.21 1.62; H12 -2.99 1.98 3.31; C13 -0.93 2.66 3.00; H14 -0.02 2.09 2.75; H15 -0.92 2.85 4.09; N16 -0.82 3.99 2.31; C17 0.51 4.54 2.70; H18 0.58 4.60 3.80; H19 1.30 3.90 2.32; H20 0.62 5.55 2.28; C21 -1.85 4.89 2.87; H22 -1.73 4.97 3.97; H23 -1.76 5.89 2.42; H24 -2.86 4.50 2.65; Cl25 1.90 0.65 2.32; Cl26 -0.07 -2.22 2.17; Co(s) -1.44 0.17 -0.95; Si(s) 0.72 -0.81 -0.77; Si(s) 0.09 1.85 0.01; Co(s) 2.32 0.65 0.09; Co(s) -0.72 -2.39 0.05; Si(s) -2.81 -1.26 0.17; Co(s) -0.87 3.91 0.12"}, "run_times": ["a search for a fragment's poses with the learned potential PET-MAD (154 atoms): 1,745 s on 16 vCPUs (AMD EPYC).", "relaxations with a learned potential, and not DFT (154 atoms): 36 s on one shared H100.", "rev-vdW-DF2 relaxation of a slab, 4 runs (128 to 154 atoms): 64 to 1,114 s each on 16 vCPUs (AMD EPYC, Intel Xeon).", "rev-vdW-DF2 single point on a slab, with a search for lower electronic states, 3 runs (128 to 154 atoms): 55 to 1,913 s each on 16 vCPUs (AMD EPYC).", "r²SCAN+rVV10 single point on a slab, with a search for lower electronic states, 2 runs (128 to 154 atoms): 196 to 271 s each on 16 vCPUs (AMD EPYC).", "optB88-vdW single point on a slab, with a search for lower electronic states, 2 runs (128 to 154 atoms): 63 to 131 s each on 16 vCPUs (AMD EPYC, Intel Xeon).", "RPBE single point on a slab, with a search for lower electronic states, 2 runs (128 to 154 atoms): 44 to 51 s each on 16 vCPUs (AMD EPYC).", "rev-vdW-DF2 force constants of an adsorbate by finite differences in the DFT code, 5 runs (154 atoms): 1,012 to 2,570 s each on 16 vCPUs (AMD EPYC, Intel Xeon)."]}